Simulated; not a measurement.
{"formula": "ZnSnF6", "space_group": "R-3", "property": "point defect", "of": {"defect": "Li on Zn's site"}, "method": {"name": "HSE06 supercell at one k-point, with the atoms held where r²SCAN left them after a search in PBEsol, and corrected for its size", "program": "VASP 6.6.1, with our DFT code for the band gap and the permittivities, and pydefect 0.10.1 for the correction", "known_error": "Only two deep acceptors' levels were checked, which were 0.06 and 0.13 eV deeper than measured; it binds localised holes less deeply than our study in r²SCAN, by up to 2 eV in the widest gaps."}, "notes": ["Charges from +1 to −1 were calculated, in a supercell of 64 atoms whose images lie 10.3 Å apart. There, at one mean-value k-point, away from Γ, VASP relaxed ten defect structures with PBEsol, and then, with r²SCAN, the best at each charge that the defect held. A relaxation stops, often at its first step in the second functional, once it is predicted to gain under 4 meV more in the first or 8 meV in the second, and that gain is counted. One that runs out of steps may have up to 50 meV left. The size correction (after Kumagai and Oba) uses a static permittivity of 5.7 to 6.4 by axis.", "Only the nearest neighbours are listed, so longer bonds may be left out.", "The remaining notes are on the crystal's structure and ground state.", "The gap of a halide in r²SCAN is typically 25 to 35% too narrow, by our tests."], "caution": "Some of these results are doubtful; see the notes after them.", "structure": {"cell": {"a": 5.137, "c": 13.936}, "sites": [["Zn", "3a", 0, 0, 0], ["Sn", "3b", 0, 0, 0.5], ["F", "18f", 0.0037, 0.373, 0.2488]], "relaxed_in": "r²SCAN", "starting_structure": "a calculated one from the Materials Project"}, "values": {"host_band_gap_eV": 6.36, "stable_charges": [0, -1], "further_charges_may_be_stable": true, "transition_levels": [{"charges": "0/-1", "above_valence_band_eV": null, "below_conduction_band_eV": null}]}, "ground_state": {"method": "r²SCAN", "program": "our DFT code", "energy_above_hull_meV_per_atom": 0, "magnetic_order": "none"}, "notes_on_the_results": {"notes": ["VASP then ran HSE06 on two of the defect's structures and on the perfect cell, with the atoms held. Those are the states that were stable in r²SCAN or might become so, and the hybrid hasn't tested any other charge. The valence-band top is the perfect cell's highest level, moved by r²SCAN's step from its k-point to the true top, and the gap of 6.4 eV is HSE06's by our DFT code. These values leave out spin–orbit coupling, which hardly changes the ground state's gap.", "As the Fermi level rises through the gap, the defect's charge goes from 0 to −1. (0/−1) isn't settled: at a charge of 0, the study in r²SCAN, with self-interaction taken out, traps its hole, and the hybrid binds it less than that study does, and by under 0.6 eV if at all, on a structure from that study. It isn't known whether the defect can turn positive.", "Counting from the valence-band top, the study from r²SCAN's energies, in the same gap, has (0/−1) at 1.99 eV. That study's energy at a charge of 0 isn't plain r²SCAN's, whose self-interaction tends to spread a carrier. The trapped hole's energy is taken from its orbital, as calculated in the same structure without that carrier.", "At a charge of −1, it has 6 F at 2.00 to 2.03 Å, where Zn had 6 F at 2.02 Å.", "With self-interaction taken out, the study in r²SCAN traps a hole 1.99 eV from the valence-band top, at a charge of 0. Methods can differ by half an eV or more on such a carrier, even on one structure.", "These further numbers aren't settled. A state at a charge of 0 isn't counted, since a carrier is bound less than in r²SCAN with its self-interaction taken out. If it is counted, then by HSE06's own states, at 0 and −1, (0/−1) lies 0.55 eV above the valence-band top.", "No starting structure put a second hole into the first one's distortion, so a state with two may lie lower than any here, which would deepen its level or add one.", "HSE06 often makes so wide a gap too narrow, by a few tenths of an eV or, in the widest, by over 2 eV, so levels may lie further from one edge or both than is given, and one just inside the true gap may be missed."]}, "run_times": {"this_property": ["Our DFT code, r²SCAN single point (8 atoms, 98 k-points): 6 s on 4 vCPUs (AMD EPYC).", "Our DFT code, HSE06 single point (8 atoms, 4×4×4 k-mesh): 11 s on 16 vCPUs (AMD EPYC).", "Our DFT code, r²SCAN single point with band energies (8 atoms, 6×6×6 k-mesh, bands at 4 k-points): 7 s on 4 vCPUs (AMD EPYC).", "Our DFT code, r²SCAN DFPT Γ-point phonons, permittivity and Born charges with their ground state (8 atoms, 98 k-points, further k-points of its own for the field's response): 11 s on 16 vCPUs (AMD EPYC).", "pydefect, finite-size charge corrections, 16 runs: 2 to 3 s each on 4 vCPUs, summing to 34 s.", "Its runs, timed or not, include those on the perfect crystal, and the semilocal search for the defect's structures."]}}